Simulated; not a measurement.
{"formula": "Ca2SiO4", "space_group": "P2_1/c", "property": "dielectric response", "method": {"name": "r²SCAN perturbation theory, at 0 K", "program": "dft", "known_error": "In our tests against measurements, in r²SCAN, electronic permittivities of main-group and closed-shell compounds were typically 4% too high (65 crystals), and static ones under 20 were 4% off (85, mostly measured at room temperature)."}, "notes": ["The indices and the reflectance, at normal incidence, hold well below the gap and above the vibrations, and the polarisability is by Clausius and Mossotti's relation. A single permittivity is a mean over directions, and the single index and the reflectance follow from the mean electronic permittivity. The principal indices are listed lowest first, and the birefringence is their spread.", "Tensors have x along a and y in the plane of a and b, and a Born tensor is that of the atom at its site's listed position, with a row for each direction of the field. An element's sites are numbered in the structure's order.", "The listed frequencies are harmonic, at Γ and transverse, with each degenerate set given once. Stability away from Γ wasn't calculated.", "The remaining notes are on the crystal's structure and ground state.", "A real form can lie above another if it is made at high pressure or temperature. DFT can also misrank two forms, as r²SCAN puts rutile above anatase, and hcp Co above bcc.", "The gap in r²SCAN is typically 20 to 30% too narrow, by our tests."], "values": {"static_permittivity": 8.79, "electronic_permittivity": 2.77, "ionic_permittivity": 6.02, "refractive_index": 1.66, "principal_refractive_indices": [1.655, 1.668, 1.669], "birefringence": 0.014, "reflectance_below_the_gap": 0.062, "electronic_polarisability_Å3_per_formula_unit": 8.8, "static_permittivity_tensor": [[8.73, 0, 1.22], [0, 8.22, 0], [1.22, 0, 9.42]], "electronic_permittivity_tensor": [[2.75, 0, 0.02], [0, 2.79, 0], [0.02, 0, 2.78]], "born_charges_e": [{"site": "Ca1", "mean": 2.29, "tensor": [[2.22, 0.05, -0.14], [0.07, 2.15, -0.09], [-0.13, -0.03, 2.52]]}, {"site": "Ca2", "mean": 2.37, "tensor": [[2.29, -0.06, 0.04], [-0.07, 2.34, 0.06], [0, 0.02, 2.48]]}, {"site": "Ca3", "mean": 2.33, "tensor": [[2.39, -0.04, 0.22], [-0.03, 2.32, -0.04], [0.22, -0.03, 2.3]]}, {"site": "Ca4", "mean": 2.32, "tensor": [[2.25, -0.04, 0.05], [0, 2.54, -0.04], [0.07, -0.05, 2.16]]}, {"site": "Si1", "mean": 2.87, "tensor": [[2.92, -0.14, -0.04], [-0.05, 3.1, 0.06], [0.03, 0.02, 2.58]]}, {"site": "Si2", "mean": 2.77, "tensor": [[2.59, -0.12, 0.04], [-0.13, 2.82, -0.02], [0, -0.08, 2.91]]}, {"site": "O1", "mean": -1.87, "tensor": [[-1.73, -0.1, -0.21], [-0.05, -1.71, 0.44], [-0.26, 0.4, -2.18]]}, {"site": "O2", "mean": -1.88, "tensor": [[-1.56, 0.17, -0.07], [0.18, -2.54, -0.19], [-0.1, -0.22, -1.54]]}, {"site": "O3", "mean": -1.91, "tensor": [[-1.87, 0.12, 0.4], [0.12, -1.89, -0.08], [0.4, -0.12, -1.97]]}, {"site": "O4", "mean": -1.86, "tensor": [[-2.16, 0.29, -0.48], [0.22, -1.93, 0.05], [-0.47, 0.06, -1.49]]}, {"site": "O5", "mean": -1.87, "tensor": [[-2.09, -0.06, -0.14], [-0.02, -1.69, -0.22], [-0.08, -0.23, -1.82]]}, {"site": "O6", "mean": -1.87, "tensor": [[-2.13, 0.44, 0.09], [0.46, -1.68, -0.09], [0.13, -0.09, -1.8]]}, {"site": "O7", "mean": -1.86, "tensor": [[-1.66, 0.02, 0.03], [-0.01, -1.59, -0.25], [0.03, -0.18, -2.34]]}, {"site": "O8", "mean": -1.84, "tensor": [[-1.47, 0.08, 0.22], [0.1, -2.22, 0.36], [0.18, 0.4, -1.82]]}], "infrared_active_frequencies_cm-1": [49, 81, 94, 100, 105, 112, 122, 127, 138, 141, 155, 163, 165, 177, 183, 184, 190, 202, 204, 212, 213, 218, 225, 226, 240, 243, 244, 251, 257, 270, 273, 280, 283, 288, 294, 300, 310, 313, 314, 318, 321, 344, 347, 350, 354, 395, 395, 408, 414, 431, 459, 465, 469, 477, 490, 500, 500, 523, 525, 535, 547, 548, 549, 555, 571, 828, 829, 848, 850, 867, 880, 885, 899, 901, 913, 918, 928, 935, 942, 959, 980], "permittivity_that_each_adds": [0.4, 0.74, 0.0, 0.01, 0.04, 0.01, 0.24, 0.0, 0.01, 0.19, 0.02, 0.0, 0.09, 0.03, 0.38, 0.0, 0.05, 0.18, 0.06, 0.0, 0.02, 0.17, 0.33, 0.09, 0.24, 0.16, 0.01, 0.02, 0.05, 0.01, 0.06, 0.0, 0.27, 0.13, 0.01, 0.09, 0.02, 0.21, 0.06, 0.18, 0.0, 0.24, 0.28, 0.03, 0.06, 0.03, 0.01, 0.0, 0.01, 0.0, 0.0, 0.02, 0.0, 0.02, 0.02, 0.0, 0.04, 0.04, 0.08, 0.01, 0.01, 0.01, 0.01, 0.03, 0.01, 0.02, 0.0, 0.0, 0.0, 0.1, 0.02, 0.05, 0.03, 0.12, 0.01, 0.02, 0.02, 0.01, 0.01, 0.06, 0.0], "other_optical_frequencies_cm-1": [50, 68, 79, 83, 95, 100, 110, 121, 133, 134, 137, 144, 157, 159, 162, 165, 179, 181, 191, 196, 198, 202, 210, 216, 218, 224, 229, 233, 247, 251, 255, 259, 269, 273, 275, 281, 291, 293, 295, 296, 306, 315, 317, 320, 335, 336, 358, 362, 387, 391, 394, 399, 428, 440, 443, 447, 487, 498, 502, 513, 531, 537, 541, 545, 563, 574, 580, 582, 836, 837, 846, 847, 865, 876, 887, 888, 899, 906, 909, 931, 934, 955, 964, 996], "highest_polar_longitudinal_frequency_cm-1": 1021}, "measured": ["Measured on Ca2SiO4 (larnite): refractive index 1.715 (at 589 nm, single tabulated value).", "Measured on Ca2SiO4 (β (larnite), P21/c): refractive index 1.715 (at 589 nm).", "Measured on Ca2SiO4 (β, P21/c): size of the birefringence 0.016.", "Measured on Ca2SiO4 (larnite, P21/c): size of the birefringence 0.023 (at 589 nm)."], "structure": {"cell": {"a": 8.336, "b": 9.636, "c": 9.965, "beta": 97.06}, "sites": [["Ca", "4e", 0.1234, 0.0491, 0.2904], ["Ca", "4e", 0.1716, 0.0788, 0.9284], ["Ca", "4e", 0.3206, 0.0745, 0.5965], ["Ca", "4e", 0.3996, 0.7171, 0.5624], ["Si", "4e", 0.0199, 0.7042, 0.9299], ["Si", "4e", 0.4519, 0.0691, 0.1934], ["O", "4e", 0.0659, 0.1217, 0.7042], ["O", "4e", 0.0393, 0.6304, 0.4019], ["O", "4e", 0.1136, 0.1926, 0.4627], ["O", "4e", 0.1912, 0.6275, -0.0174], ["O", "4e", 0.2868, -0.0139, 0.1337], ["O", "4e", 0.4006, 0.0355, 0.8308], ["O", "4e", 0.4508, 0.0905, 0.3572], ["O", "4e", 0.4611, 0.217, 0.1172]], "relaxed_in": "r²SCAN", "starting_structure": "a measured one from the Crystallography Open Database"}, "ground_state": {"method": "r²SCAN", "program": "dft", "energy_above_hull_meV_per_atom": 16, "magnetic_order": "none"}, "notes_on_the_results": {"notes": ["Of the 6.02 that the ions add to the mean permittivity, 0.74 comes from the vibration at 81 cm⁻¹ (kinetic energy 55% O and 38% Ca). The lowest vibration that adds 0.1 or more is at 49 cm⁻¹ (50% O and 45% Ca), and adds 0.40. The polar vibrations' mean frequency, weighted by what each adds and taken over inverse squares, is 127 cm⁻¹.", "The lowest optical vibration's kinetic energy is 50% O and 45% Ca, and the highest one's 56% O and 44% Si.", "The structure's symmetry forbids piezoelectricity.", "The remaining notes are on the crystal's structure and ground state.", "The crystal lies 16 meV per atom above another structure of this formula, a measured one (COD 9014595) in space group Pnma."]}, "run_times": {"this_property": ["r²SCAN DFPT Γ-point phonons, permittivity and Born charges with their ground state (56 atoms, 12 k-points, further k-points of its own for the field's response): 3.2 min on 16 vCPUs (AMD EPYC)."]}}